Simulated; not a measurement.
{"formula": "HfN", "space_group": "Fm-3m", "property": "a calculation that gave no result", "of": {"calculation": "a search for hops in a learned potential", "settings": {"ion": "N", "by": "interstitial"}}, "method": {"name": "a search for hops in a learned potential, for the crystal as relaxed in r²SCAN", "program": "UPET 0.3.1, and the DFT code"}, "notes": ["The remaining notes are on the crystal's structure and ground state.", "A real form can lie above another if it is made at high pressure or temperature. DFT can also misrank two forms, as r²SCAN puts rutile above anatase, and hcp Co above bcc."], "caution": "The crystal's structure or ground state is in some doubt; see the notes after the results.", "structure": {"cell": {"a": 4.525}, "sites": [["Hf", "4a", 0, 0, 0], ["N", "4b", 0.5, 0.5, 0.5]], "relaxed_in": "r²SCAN", "starting_structure": "a measured one from the Crystallography Open Database"}, "ground_state": {"method": "r²SCAN", "program": "dft", "energy_above_hull_meV_per_atom": 39, "magnetic_order": "none"}, "notes_on_the_results": {"notes": ["No barrier is given for interstitial N, since the search in the learned potential failed to reach the saddle of a hop that may decide the barrier, and a second search, in PET-OMat, gave no sound path either. So DFT had no sound path to calculate. The search ran in the learned potential PET-MAD, in a supercell of 54 atoms that repeats every 9.6 Å, with the crystal's lattice held. The interstitial and its saddles were then relaxed again in a cell of 324 atoms (16.6 Å), whose energies are given. The interstitial can rest in several forms. Form A is at (0.25, 0.25, 0.25), with 4 Hf at 2.00 Å and 4 N at 2.31 Å. Form B, which is 0.15 eV higher, is at (0.11, 0.11, 0.50), with 4 Hf at 2.05 to 2.27 Å and 1 N at 1.40 Å. Energies are counted from the interstitial's lowest form. The interstitial's lowest hop is one from form A to form A, in which 2 atoms move together, by 1.96 and 1.96 Å, with its saddle at 1.03 eV. Of 9 candidate hops, 2 were followed to a saddle, and 1 of those proved to be several hops in a row. As the potential relaxes them, without DFT, the hops that it followed to a saddle cross the crystal in all three directions at 1.03 eV, which is at best an upper limit. That figure doesn't count as a value. Halfway along, and roughly relaxed by the potential in the smaller cell, one hop whose saddle wasn't reached lies at 1.15 eV. The search broke down there, so that is no result. Every barrier, place, length and energy here, but the perfect crystal's, comes from structures that the learned potential relaxed and DFT didn't. Fixed settings of the search for hops, unless a run says otherwise: BFGS relaxes the defect's forms to 0.015 eV/Å or for 150 steps, whichever comes first. A band starts with 5 to 9 images between its ends, and has springs of 1 eV/Å² and the improved tangent. FIRE moves it to 0.3 eV/Å or for 25 steps, and then, with its top image climbing and looser limits for the others, to 0.04 eV/Å or for 80 steps. A band that passes a resting place is split there. A top image that hasn't settled is then moved on its own, by BFGS. A hop is given up if its ends relax to other places, if over 0.12 eV/Å is left on its top image, or if an atom jumps over 2.2 Å between images. In a larger cell BFGS relaxes each form and saddle to 0.01 eV/Å or for 110 steps, with a saddle kept from moving along its band. Any band still running 120 minutes into the search is stopped, and so is any relaxation at 180 minutes. Within one search, any second potential only recalculates the energies, with no atom moved, and its figures aren't given here.", "The remaining notes are on the crystal's structure and ground state.", "The crystal lies 39 meV per atom above another structure of this formula, one from OQMD in space group P6_3/mmc."]}, "run_times": {"this_calculation": ["The learned potential PET-MAD, relaxations and nudged elastic bands for an interstitial's hops (55 atoms, at least 2 paths, minima and saddles relaxed again with 325 atoms): 5.3 min on 16 vCPUs (Intel Xeon).", "The learned potential PET-OMat, relaxations and nudged elastic bands for an interstitial's hops (55 atoms, at least 2 paths, minima and saddles relaxed again with 325 atoms): 7.3 min on 16 vCPUs (AMD EPYC).", "Together these used 3.4 vCPU-hours."]}}